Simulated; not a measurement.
{"formula": "AuAs3Te4", "space_group": "I4/mmm", "property": "plasma frequency and Fermi velocity", "method": {"name": "r²SCAN+rVV10", "program": "The DFT code and BoltzTraP2 26.3.1", "known_error": "In our tests on 28 metals, its plasma frequencies missed the measured ones by 13% in the median and were mostly too high, most of all in the magnets Fe and FeSn, at 1.7 and 2.6 times the measured."}, "notes": ["BoltzTraP2 interpolated the bands from 4641 irreducible k-points. The sums over the Fermi surface are at 300 K, without spin–orbit coupling. The plasma frequency is Drude's, unscreened. All electrons are taken to have one mean free path λ, which isn't calculated. Correlations that make electrons heavier are left out."], "values": {"plasma_frequency_eV": 8.64, "rms_fermi_velocity_1e5_m_per_s": 12.6, "resistivity_times_mean_free_path_1e-16_ohm_m2": 8.89, "lowest_plasma_frequency_eV": 6.67, "highest_plasma_frequency_eV": 9.47, "resistivity_times_mean_free_path_along_best_axis_1e-16_ohm_m2": 7.69, "resistivity_times_mean_free_path_along_worst_axis_1e-16_ohm_m2": 12.9}, "structure": {"cell": {"a": 5.827, "c": 11.642}, "sites": [["Au", "2a", 0, 0, 0], ["As", "2b", 0, 0, 0.5], ["As", "4d", 0, 0.5, 0.25], ["Te", "4c", 0, 0.5, 0], ["Te", "4e", 0, 0, 0.2479]], "relaxed_in": "r²SCAN+rVV10", "starting_structure": "a calculated one from the Alexandria database"}, "ground_state": {"method": "r²SCAN+rVV10", "program": "dft", "energy_above_hull_meV_per_atom": 99, "magnetic_order": "none"}, "notes_on_the_results": {"notes": ["The plasma frequency is 9.47 eV in the ab plane and 6.67 along c, with a root mean square of 8.64. On their own k-mesh, these sums have 0.45 states per eV and atom at the Fermi level.", "The resistivity times λ is 7.69 × 10⁻¹⁶ Ω m² in the ab plane and 12.9 along c, with a harmonic mean of 8.89."]}, "run_times": {"this_property": ["r²SCAN+rVV10 single point with band energies (8 atoms, 245 k-points, bands at 46 k-points): 18 s on 4 vCPUs (AMD EPYC).", "r²SCAN+rVV10 single point with band energies, 12 runs (8 atoms, 245 k-points): from 10 s (bands at 105 k-points) to 36 s (bands at 1,547 k-points) on 16 vCPUs (AMD EPYC), summing to 4.4 min.", "BoltzTraP2, band interpolation and Boltzmann transport, 5 runs (8 atoms): from 10 s (6 bands, 46 irreducible k-points) to 30 s (8 bands, 1,590 irreducible k-points) on 4 vCPUs (AMD EPYC), summing to 79 s.", "BoltzTraP2, band interpolation and Boltzmann transport (8 atoms, 8 bands, 4,641 irreducible k-points): 2.0 min on 32 vCPUs (AMD EPYC).", "Together these used 2.4 vCPU-hours."]}}